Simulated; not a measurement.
{"formula": "Hf3Co2Cu", "space_group": "Cmmm", "property": "optical response and colour of a metal", "method": {"name": "r²SCAN", "program": "dft", "known_error": "In our tests on 21 metals, its reflectance near 633 nm missed the measured one by 4 percentage points in the median, but by 19 to 28 in copper, TiN and AuAl₂, and in an earlier test by 38 in VN."}, "notes": ["The spectrum is that of independent particles, without local fields or spin–orbit coupling. The free electrons' damping isn't calculated, but taken as 0.1 eV. The transitions between bands are smeared by 0.1 eV, and their lifetimes, which would smooth peaks and dips, are left out.", "A reflectance is a flat surface's at normal incidence, and the colour is that of its mirror reflection in daylight. They and ε are means over polarisations. The film is free-standing and has that mean ε, and the sunlight is AM1.5G. The sphere is far smaller than the wavelength, and a value for a range is a mean over photon energy.", "These are the figures of the magnetic order that is given, and can change much with that order. The plasma energy and colour can be far off if the moments are false.", "The lowest plasmon is taken as the first energy at which ε₁ rises through zero with an ε₂ under 2, or under 5 if that zero is sharp. The strongest peak of energy loss can lie far higher. Over 8 eV ε₁ often grazes zero, so the plasmon can be many eV wide, and another zero could have counted. Its energy hasn't been tested against measurement.", "The remaining notes are on the crystal's structure and ground state.", "r²SCAN puts the magnetic metals Cr, Fe and Co too low in energy beside many of their compounds, so one that has been made can seem unstable, most of all where that element is among its competing phases.", "r²SCAN can give a metal moments that are too large, or that the real one lacks, and can choose the wrong order."], "values": {"unscreened_plasma_energy_of_free_electrons_eV": 4.2, "least_unscreened_plasma_energy_over_polarisations_eV": 3.96, "polarisation_of_plasmon_and_onset": "along c", "lowest_plasmon_eV": 15.67, "interband_onset_eV": null, "reflectance_percent": {"450 nm": 44, "550 nm": 44, "633 nm": 46, "650 nm": 46}, "permittivity_at_633_nm": {"ε1": 3.8, "ε2": 16}, "interband_ε2": {"0.5 eV": 36, "0.75 eV": 36, "1 eV": 28, "1.25 eV": 19, "1.5 eV": 15, "2 eV": 15, "3 eV": 15, "5 eV": 12}, "colour_CIELAB": {"L*": 72, "a*": 2, "b*": 0, "C*": 2}, "sunlight_absorbed_by_an_opaque_piece_percent": 48, "daylight_through_a_10_nm_film_percent": 30, "width_of_hyperbolic_range_eV": 0.0, "absorption_of_a_small_sphere_in_water_um2_per_um3": {"400 to 700 nm": 14, "700 to 1350 nm": 7.3}, "mean_interband_ε2_from_800_to_2500_nm": 27}, "structure": {"cell": {"a": 4.525, "b": 13.524, "c": 3.177}, "sites": [["Hf", "2a", 0, 0, 0], ["Hf", "4i", 0, 0.3315, 0], ["Co", "4j", 0, 0.1663, 0.5], ["Cu", "2c", 0.5, 0, 0.5]], "relaxed_in": "r²SCAN", "starting_structure": "a calculated one from the Alexandria database"}, "ground_state": {"method": "r²SCAN", "program": "dft", "energy_above_hull_meV_per_atom": 38, "magnetic_order": "ferromagnetic"}, "notes_on_the_results": {"notes": ["The free electrons' plasma energy is 4.20 eV (4.2 along a, 4.0 along b and 4.4 along c). The plasmon is given for light polarised along c, where the crystal conducts best. That polarisation's ε₁ first rises through zero at 1.52 eV, but with an ε₂ of 16 that is too damped to count as a plasmon. The lowest zero that is sharp, or has little loss, is the plasmon at 15.67 eV.", "For light polarised along c, the ε₂ of the transitions between bands is already over 1 at 0.3 eV, the lowest energy that is looked at, so no onset is given. A clear window, in which it stays under 1 just above the plasmon, is looked for only where the plasmon lies under 5 eV.", "At 633 nm, depending on the polarisation, it reflects 46% along a, 49% along b and 43% along c, a contrast of 5 points by the unrounded values.", "The absorption of a small sphere of it in water has no strong, clear peak between 0.5 and 5 eV, but rises to 44 μm² per μm³ by 5 eV. The sphere's plasmon needs ε₁ near −3.5 and a small ε₂.", "From 4.55 eV to 4.87 eV, ε₁ is negative for one polarisation and positive for another, and that is the widest of several such stretches. But to count as hyperbolic it has to be larger in size than ε₂ in both, and no such range is 0.05 eV wide. Within that stretch it comes nearest at 4.76 eV, where ε is −0.68 + 12i along a, −0.67 + 13i along b and 0.27 + 12i along c."]}, "run_times": {"this_property": ["r²SCAN single point with independent-particle optics (6 atoms, 1,152 k-points, 124 bands, k·p interpolation between the k-points, spin-polarised): 87 s on 16 vCPUs (AMD EPYC)."]}}